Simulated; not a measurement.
{"film": "amorphous GeSe", "guest": "La", "method": "Plane-wave PAW DFT in our DFT code, at Γ, in fixed periodic cells with one added atom of the guest. Many starts were proposed by a learned potential, and r²SCAN found every structure here, with a cutoff of 330 eV, coarse grids and a held total spin. Energies are single points at those structures, with a free spin and the program's search for lower electronic states, in r²SCAN, r²SCAN+rVV10 and PBEsol at 570 eV, and in HSE06 and DD-PBE0 at 510 eV. (The cutoffs are smooth, and the program's warnings quote their upper ends, 10% higher.) Another method may prefer another site, spin or path than r²SCAN's. DD-PBE0 is PBE0 with 1/ε∞ of exact exchange, here 0.11. A full shell with a wide gap was tested for a magnetic state only in r²SCAN. There is no spin–orbit coupling, and no thermal or zero-point term. A cell's highest filled and lowest empty Kohn–Sham levels are given where they lie at the guest, shifted for its images, which can put them outside the gap.", "cells": "The film is modelled by 6 periodic cells, with no surface, which were chosen from 10 for a low energy and a wide gap. First a learned NEP potential quenched them from the melt at a median rate of about 0.5 K/ps under 0.3 GPa, and the learned PET-MAD-S 1.6 annealed those. r²SCAN, in an earlier build of our DFT code, then aged each by keeping whichever of over 100 local disturbances lowered it, and r²SCAN+rVV10 relaxed it to zero stress. This record uses 2 of them.", "check_against_measurements": "We found no measured energy of solution or charge level to check these against. In As₂Se₃, cells with Cu, Ag or Au are stablest at −1 at mid-gap, while tracers of all three drift as about +1 in the real glass. In HSE06, +1 lies under 0.1 eV higher (4% of the gap or less). The guest's Bader charge is nearly the same at both, so the glass holds the two further electrons. Ten ions' bonds in silica, two silicate glasses and As₂Se₃ were a mean of 3.7% from those in X-ray absorption, and mostly too long, which missed our mark of 3%. The measured ions have compensating charges nearby, which these lack, and six are in a glass of another composition.", "known_errors": "Cells scatter by a median 0.14 eV, and in 10 trials another seed's first search moved the stablest energy by a mean of 0.15 eV (each about 6% of a typical one), and at worst by 0.65 eV. In cells four times as large, 9 energies at charge +1 moved by a mean of 0.02 eV (about 1%), 16 at +2 by 0.10 eV (2%), and 10 at higher charges by 0.25 eV (5%), and at worst by 0.53 eV. About a tenth of charged sites have a potential that is centred away from the guest, and can be further off. VASP's r²SCAN, at the same structures, differed from 21 energies of solution by a mean of 0.04 eV (1.5%). A search twice as hard found a site over 0.1 eV lower for 16 of 81 charges, and ended that much higher for 3. Real films have rarer and deeper sites, and other defects, than a few small cells do, and their density may differ.", "film_alone": {"atoms_in_a_cell": {"Ge": 52, "Se": 52}, "density_g_per_cm3": 4.72, "r²SCAN_permittivity_at_Γ_as_a_median_of_three_cells": {"static": 15.19, "optical": 8.98}, "gap_at_Γ_eV": {"r²SCAN": 0.98, "r²SCAN+rVV10": 0.97, "PBEsol": 0.78, "HSE06": 1.33, "DD-PBE0": 1.3}}, "definitions": "An energy of solution is that of moving one atom from its own crystal (fcc La, relaxed in each semilocal method on a dense mesh), or from the vacuum, to the lowest site found in a cell. Any electrons go to or from the middle of that method's gap. A real contact sets another Fermi level, and each eV higher adds the charge × 1 eV, so a negative energy needn't mean that the metal dissolves. A charge is the whole cell's, and needn't be the guest's oxidation state. Its images are corrected by Kumagai and Oba's scheme. Charges from 0 to +3 were tried. A learned potential relaxed over 100 starts in a cell, in its voids and its bonds, and at each charge r²SCAN relaxed the lowest few and some others. The guest replaces no atom, so a slow reaction with the film could end lower. A charge has values only if r²SCAN leaves no loose electron, hole or spin in the film in at least half of the cells, though the film's own bonds may take up or give a pair of electrons. A level under 0 or over the gap lies in a band. Two of the film's atoms count as bonded up to 0.33 Å over their covalent radii's sum, unless both are Si, Ge, B or P and they share two or more N, O or C neighbours. A bond is listed as broken or made only if their distance also changes by over 0.5 Å, and a metal's contacts with metals, Si or Ge aren't listed.", "stablest_charge_at_mid-gap": {"r²SCAN": "+1", "r²SCAN+rVV10": "+1", "PBEsol": "+1", "HSE06": "+1", "DD-PBE0": "+1"}, "its_mean_energy_of_solution_eV": {"from_its_crystal": {"r²SCAN": -4.04, "r²SCAN+rVV10": -4.24, "PBEsol": -4.11}, "from_the_free_atom": {"r²SCAN": -7.97, "r²SCAN+rVV10": -8.46, "PBEsol": -8.85, "HSE06": -7.86, "DD-PBE0": -7.91}}, "references'_moments_μB": {"the_free_atom": {"r²SCAN": 3.0, "r²SCAN+rVV10": 3.0, "PBEsol": 1.0, "HSE06": 1.0, "DD-PBE0": 1.0}}, "mean_charge_levels_over_the_valence_edge_eV": {"r²SCAN": {"+3/+1": 0.12}, "r²SCAN+rVV10": {"+3/+1": 0.11}, "PBEsol": {"+3/+1": 0.0}, "HSE06": {"+3/+1": 0.33}, "DD-PBE0": {"+3/+1": 0.29}}, "methods_agree_on": {"the_stablest_charge": true, "the_sign_from_its_crystal": true, "the_sign_from_the_free_atom": true}, "by_charge": {"+1": {"mean_from_its_crystal_eV": {"r²SCAN": -4.04, "r²SCAN+rVV10": -4.24, "PBEsol": -4.11}, "mean_from_the_free_atom_eV": {"r²SCAN": -7.97, "r²SCAN+rVV10": -8.46, "PBEsol": -8.85, "HSE06": -7.86, "DD-PBE0": -7.91}, "r²SCAN_lowest_sites": {"cell 1": {"from_its_crystal_eV": -4.11, "charge_correction_in_that_eV": 0.18, "film's_bonds_changed": {"broken": {"Ge–Se": 2, "Ge–Ge": 1}, "made": {"Ge–Se": 4}}, "neighbours_Å": "Se 3.01, Se 3.04, Se 3.04, Se 3.06, Se 3.08, Se 3.10, Ge 3.11, Ge 3.40, Ge 3.55", "guest's_Bader_charge_e": 1.79, "cell's_moment_μB": 0, "atoms_within_3.6_Å_of_the_guest_xyz": "Se -1.34 0.82 2.57; Se 2.53 1.43 0.89; Se 0.17 -2.67 1.44; Se -2.38 1.74 -0.83; Se 0.86 2.06 -2.12; Se -0.14 -1.60 -2.65; Ge -1.10 2.70 1.09; Ge 3.27 -0.23 -0.87; Ge 1.18 3.35 -0.04"}, "cell 2": {"from_its_crystal_eV": -3.97, "charge_correction_in_that_eV": 0.15, "film's_bonds_changed": {"broken": {"Ge–Ge": 2, "Ge–Se": 6}, "made": {"Ge–Se": 5}}, "neighbours_Å": "Se 2.97, Se 3.02, Se 3.03, Ge 3.06, Se 3.18, Se 3.24, Se 3.25, Se 3.36, Se 3.60", "guest's_Bader_charge_e": 1.82, "cell's_moment_μB": 0, "atoms_within_3.6_Å_of_the_guest_xyz": "Se -2.85 0.31 0.76; Se -0.37 -2.63 -1.44; Se 1.84 0.12 -2.40; Ge -0.82 2.25 1.91; Se 2.53 1.61 1.04; Se -0.45 3.19 -0.30; Se -0.33 -1.23 2.99; Se -1.50 0.32 -3.00; Se 2.51 -2.20 1.35"}}}, "+3": {"mean_from_its_crystal_eV": {"r²SCAN": -3.31, "r²SCAN+rVV10": -3.49, "PBEsol": -3.32}, "mean_from_the_free_atom_eV": {"r²SCAN": -7.24, "r²SCAN+rVV10": -7.7, "PBEsol": -8.06, "HSE06": -7.19, "DD-PBE0": -7.18}, "r²SCAN_lowest_sites": {"cell 1": {"from_its_crystal_eV": -3.17, "charge_correction_in_that_eV": 0.91, "film's_bonds_changed": {"broken": {"Ge–Ge": 1}, "made": {"Ge–Se": 1}}, "neighbours_Å": "Se 3.03, Se 3.04, Se 3.05, Se 3.05, Se 3.06, Ge 3.10, Se 3.11, Ge 3.39, Ge 3.54", "guest's_Bader_charge_e": 1.8, "cell's_moment_μB": 0, "atoms_within_3.6_Å_of_the_guest_xyz": "Se 2.54 1.38 0.89; Se -2.38 1.71 -0.79; Se 0.90 2.01 -2.10; Se 0.27 -2.66 1.47; Se -1.28 0.86 2.64; Ge -1.06 2.70 1.10; Se -0.17 -1.66 -2.63; Ge 3.27 -0.29 -0.84; Ge 1.21 3.32 -0.04"}, "cell 2": {"from_its_crystal_eV": -3.45, "charge_correction_in_that_eV": 0.79, "film's_bonds_changed": {"broken": {"Ge–Ge": 1, "Ge–Se": 5}, "made": {"Ge–Ge": 1, "Ge–Se": 5}}, "neighbours_Å": "Se 2.98, Se 3.03, Se 3.04, Se 3.04, Se 3.04, Se 3.23, Se 3.27", "guest's_Bader_charge_e": 1.86, "cell's_moment_μB": 0, "atoms_within_3.6_Å_of_the_guest_xyz": "Se -1.41 2.34 1.21; Se 1.45 -1.51 -2.19; Se -0.60 2.35 -1.84; Se 2.05 -1.37 1.78; Se -2.82 -0.77 -0.85; Se 2.66 1.81 0.29; Se -1.76 -0.62 2.68"}}}}, "charges_with_no_value": {"0": "In r²SCAN a hole lies in the film, or in a new bond between its anions, in most or all of the cells.", "+2": "In r²SCAN a hole lies in the film, or in a new bond between its anions, in most or all of the cells."}, "run_times": ["the guest's starting places, by geometry alone, 2 runs: 7 to 14 s each on 4 vCPUs (AMD EPYC 9755).", "relaxations with a learned potential, and not DFT, 16 runs (105 atoms): 6 to 28 s each on one shared H100.", "relaxations at each charge, in r²SCAN at the searches' cutoff, in our DFT code, 2 runs (105 atoms): 161 to 166 s each on one H100.", "single points in r²SCAN, then r²SCAN+rVV10, then PBEsol, with the search for lower states, in our DFT code, 6 runs (104 to 105 atoms): 242 to 589 s each on 8 vCPUs (AMD EPYC, AMD EPYC 9755).", "single points in HSE06, then DD-PBE0, with the search for lower states, in our DFT code, 2 runs (104 atoms): 42 to 49 s each on one H200.", "relaxations at each charge, in r²SCAN at the searches' cutoff, in our DFT code, 2 runs (105 atoms): 458 to 516 s each on 4 vCPUs (AMD EPYC 9755).", "single points in HSE06, then DD-PBE0, with the search for lower states, in our DFT code, 4 runs (105 atoms): 46 to 58 s each on one H100.", "relaxations of the film with the guest taken out, in r²SCAN at the searches' cutoff, in our DFT code, 2 runs (104 atoms): 468 to 839 s each on 4 vCPUs (AMD EPYC 9755).", "single points in r²SCAN, with the search for lower states, in our DFT code, 2 runs (104 atoms): 152 to 169 s each on 8 vCPUs (AMD EPYC 9755).", "the free atom in r²SCAN, in our DFT code (1 atoms): 119 s on 8 vCPUs (AMD EPYC).", "the free atom in r²SCAN+rVV10, in our DFT code (1 atoms): 150 s on 8 vCPUs (AMD EPYC).", "the free atom in PBEsol, in our DFT code (1 atoms): 238 s on 8 vCPUs (AMD EPYC).", "the free atom in HSE06, in our DFT code (1 atoms): 66 s on 8 vCPUs (AMD EPYC).", "the free atom in DD-PBE0, in our DFT code (1 atoms): 173 s on 8 vCPUs (AMD EPYC).", "the guest's own crystal, relaxed in r²SCAN, in our DFT code (1 atoms): 37 s on 8 vCPUs (AMD EPYC).", "the guest's own crystal, relaxed in r²SCAN+rVV10, in our DFT code (1 atoms): 22 s on 8 vCPUs (AMD EPYC).", "the guest's own crystal, relaxed in PBEsol, in our DFT code (1 atoms): 11 s on 8 vCPUs (AMD EPYC)."]}